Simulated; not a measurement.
{"formula": "Zn2NCl", "space_group": "Pna2_1", "property": "second-order optical susceptibility", "method": {"name": "r²SCAN perturbation theory to third order, for the electrons at low frequency with the ions held", "program": "The DFT code, with our own scripts for the figures over directions", "known_error": "In our tests on 17 crystals with gaps over 1.5 eV in r²SCAN, a main entry was typically 15% from the one measured with infrared light and at worst 3 times it, in NaNO₂, and small entries were far rougher."}, "notes": ["The response has local fields but no excitons, and keeps r²SCAN's own gap, which is about 2.6 eV on its k-mesh, though a mesh can miss the band edges.", "d is half of χ⁽²⁾, in Voigt's notation with x, y and z along a, b and c. Symmetry, and Kleinman's at low frequency, gives the entries that aren't listed, and all change sign in the inverted crystal.", "A powder's d is Kurtz and Perry's root mean square over orientations, which ignores phase matching. The largest d is a size, without its sign.", "Miller's ratio is the powder's d over the cube of the mean linear susceptibility.", "The remaining notes are on the crystal's structure and ground state.", "The gap in r²SCAN is typically 20 to 30% too narrow, by our tests."], "values": {"powder_d_pm_per_V": 3.0, "largest_d_with_pump_and_harmonic_polarised_alike_pm_per_V": 6.06, "light_polarised_for_that_d": "along c", "d_pm_per_V": {"d33": -6.06, "d32": 2.94, "d31": 2.03}, "refractive_indices_for_light_polarised": {"along a": 2.056, "along b": 2.092, "along c": 2.104}, "miller_ratio_pm_per_V": 0.08}, "structure": {"cell": {"a": 6.117, "b": 7.412, "c": 5.95}, "sites": [["Zn", "4a", 0.0169, 0.0263, 0], ["Zn", "4a", 0.1096, 0.6671, 0.1895], ["N", "4a", 0.082, 0.1288, 0.7237], ["Cl", "4a", 0.0856, 0.615, 0.733]], "relaxed_in": "r²SCAN", "starting_structure": "a calculated one from the Materials Project"}, "ground_state": {"method": "r²SCAN", "program": "dft", "energy_above_hull_meV_per_atom": 0, "magnetic_order": "none"}, "run_times": {"this_property": ["r²SCAN DFPT Raman tensors and χ⁽²⁾ with their ground state (16 atoms, 48 k-points, 180-point k-mesh for the density and further k-points of its own for the field's response): 7.1 min on 16 vCPUs (Intel Xeon)."]}}